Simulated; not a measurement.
{"formula": "YCuTe2", "space_group": "P3m1", "property": "infrared spectrum", "method": {"name": "r²SCAN+rVV10, from the harmonic vibrations at Γ and the Born charges, with the response to a field in r²SCAN", "program": "dft", "known_error": "In our tests of r²SCAN on 200 measured infrared and Raman lines of 41 crystals, half of the frequencies were within 1.6% and nine in ten within 7%, soft ones worst, but no intensity was compared with a measurement."}, "notes": ["By symmetry, the optical modes are 3A1 + 3E, seen in both Raman and infrared spectra.", "Only a few kinds of bond are examined in naming a mode's motion, so it may also stretch others.", "The lines are at their harmonic, transverse frequencies. Stability away from Γ wasn't calculated. Intensities are areas, averaged over directions and for a mole of the formula as it's written. A relative one has the largest as 100. Brackets give the direction of the field that is absorbed. Only the main shares of the kinetic energy are given.", "The values leave out spin–orbit coupling.", "The remaining notes are on the crystal's structure and ground state.", "r²SCAN+rVV10 puts Cu's and Ag's filled d levels too high, so such a compound's gap is typically 0.6 to 1.1 eV too narrow, and can close.", "With spin–orbit coupling a gap in r²SCAN+rVV10 is usually too narrow, so it needn't be nearer the real one than the gap without."], "caution": "The crystal's structure or ground state is in some doubt; see the notes after the results.", "structure": {"cell": {"a": 4.323, "c": 6.856}, "sites": [["Y", "1a", 0, 0, 0], ["Cu", "1b", "1/3", "2/3", 0.3732], ["Te", "1b", "1/3", "2/3", 0.7523], ["Te", "1c", "2/3", "1/3", 0.2771]], "relaxed_in": "r²SCAN+rVV10", "starting_structure": "a calculated one from the Open Quantum Materials Database"}, "values": {"infrared_active_lines": 6, "strongest_line_cm-1": 134, "its_intensity_km_per_mol": 406, "total_intensity_km_per_mol": 782, "highest_polar_longitudinal_frequency_cm-1": 205, "lines": [{"frequency_cm-1": 70, "symmetry": "E (⊥ c)", "relative_intensity": 3, "raman_active": true, "kinetic_energy": "Te 59%, Cu 30%"}, {"frequency_cm-1": 111, "symmetry": "A1 (∥ c)", "relative_intensity": 5, "raman_active": true, "kinetic_energy": "Te 57%, Cu 43%"}, {"frequency_cm-1": 134, "symmetry": "E (⊥ c)", "relative_intensity": 100, "raman_active": true, "kinetic_energy": "Y 64%, Te 33%"}, {"frequency_cm-1": 155, "symmetry": "A1 (∥ c)", "relative_intensity": 0, "raman_active": true, "kinetic_energy": "Te 44%, Cu 41%", "motion": "stretches Cu–Te"}, {"frequency_cm-1": 165, "symmetry": "E (⊥ c)", "relative_intensity": 47, "raman_active": true, "kinetic_energy": "Cu 51%, Te 45%", "motion": "stretches Cu–Te"}, {"frequency_cm-1": 188, "symmetry": "A1 (∥ c)", "relative_intensity": 38, "raman_active": true, "kinetic_energy": "Y 63%, Te 36%"}]}, "ground_state": {"method": "r²SCAN+rVV10", "program": "dft", "energy_above_hull_meV_per_atom": 29, "magnetic_order": "none"}, "notes_on_the_results": {"notes": ["The Born charges, as means over directions and each element's atoms, are 3.80 for Y, 0.88 for Cu and −2.34 for Te. A line's dipole needn't follow from the mean Born charges, since their principal values run from 2.90 to 4.25 for Y and from −2.61 to −1.63 for Te.", "The remaining notes are on the crystal's structure and ground state.", "Another structure of this formula, one from the Materials Project in space group P2/m, lies 7 meV per atom below the crystal."]}, "run_times": {"this_property": ["r²SCAN+rVV10 finite-difference Γ-point phonons with their ground state (4 atoms, 196 k-points): 17 s on 16 vCPUs (AMD EPYC).", "r²SCAN DFPT permittivity and Born charges with their ground state (4 atoms, 196 k-points, 700-point k-mesh for the density and further k-points of its own for the field's response): 65 s on 4 vCPUs (AMD EPYC).", "Together these used 8.9 vCPU-minutes."]}}